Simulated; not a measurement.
{"formula": "LaBi", "space_group": "Fm-3m", "property": "orbital make-up of the electronic states", "method": {"name": "r²SCAN+rVV10, with Löwdin's projections of the states", "program": "our DFT code", "known_error": "In our tests on 61 crystals, our DFT code and VASP agreed within 0.05 eV on a centre and 1 point on a share nine times in ten, but another choice of orbitals often changes a share by 10 to 60% of itself, and typically moves a centre by 0.1 eV, or by 0.3 for an early metal's d and 0.7 for a metal's p."}, "notes": ["Our DFT code projects the states on free atoms' orbitals, made orthogonal by Löwdin's method, and our own script averages over energy, so counts and shares are approximate.", "A shell's centre is the mean energy of the middle 80% of its filled states, over all its element's atoms, and its marks are the means around their 10% and 90% points. Its count includes its share of the bonds, so a formally empty shell has one too.", "Energies are from the Fermi level, and states are counted down to −12 eV, or −17 for La 5d, Bi 6s and Bi 6p. A shell may have gaps between its marks, so its centre is a mean and needn't be a level. Weight in a distant band can pull a mark far out, and the centre too.", "Densities of states are of both spins, and are converged to about 5%, except beside narrow peaks and in dips. Those at the Fermi level are averaged over about 0.1 eV, so beside a steep edge they take in its tail.", "The rest of the states lies in shells that aren't named, such as most elements' outer s, or in no orbital, as between the atoms. Most metals' empty p shells aren't projected on, so their neighbours' counts and shares take in part of that weight.", "The d shell of La is wide enough to take in part of the neighbours' states, so its weight in the filled states and at the Fermi level can be too high.", "The f shell of La is empty in the free atom, so its count is mixed in from other states, and its weight in the filled states and at the Fermi level depends much on the projection.", "These states are calculated without spin–orbit coupling, which would split Bi 6p."], "values": {"filled_shells": {"La 5d": {"electrons_per_atom": 1.9, "centre_eV": null, "lower_mark_eV": null, "upper_mark_eV": -0.9}, "La 4f": {"electrons_per_atom": 0.2, "centre_eV": -1.15, "lower_mark_eV": -3.4, "upper_mark_eV": -0.4}, "Bi 6s": {"electrons_per_atom": 1.6, "centre_eV": -10.2, "lower_mark_eV": -10.4, "upper_mark_eV": -10.0}, "Bi 6p": {"electrons_per_atom": 3.7, "centre_eV": -1.68, "lower_mark_eV": -2.7, "upper_mark_eV": -0.8}}, "states_at_the_fermi_level_per_eV_per_atom": 0.078, "mean_states_per_eV_per_atom_in_ranges_from_the_fermi_level": {"−1.5 to 0 eV": 0.76, "−0.3 to 0 eV": 0.084, "0 to 0.3 eV": 0.08, "0 to 1.5 eV": 0.4}, "shares_at_the_fermi_level_percent": {"La 5d": 45, "Bi 6p": 40, "La 4f": 13, "the rest": 2}, "states_at_the_fermi_level_per_eV_per_atom_of_its_element": {"La 5d": 0.07, "La 4f": 0.02, "Bi 6s": 0.0, "Bi 6p": 0.063}}, "structure": {"cell": {"a": 6.626}, "sites": [["La", "4a", 0, 0, 0], ["Bi", "4b", 0.5, 0.5, 0.5]], "relaxed_in": "r²SCAN+rVV10", "starting_structure": "a calculated one from the Materials Project"}, "ground_state": {"method": "r²SCAN+rVV10", "program": "our DFT code", "energy_above_hull_meV_per_atom": 0, "magnetic_order": "none"}, "notes_on_the_results": {"notes": ["Part of La 5d lies far down, among the s bands, which pull its lower mark down to −7.1 eV, and can pull its centre too, which comes out at −1.87 eV, so neither is given as a value.", "Within 1.5 eV of the Fermi level the density of states, per eV and atom and averaged over about 0.1 eV, is highest (2.36) at the lower end of that range. Within 1.5 eV of the Fermi level it is lowest (0.060) at +0.05 eV.", "The remaining notes are on the crystal's structure and ground state.", "Spin–orbit coupling takes the ground state's density of states at the Fermi level from 0.08 to 0.16 per eV per atom."]}, "run_times": {"this_property": ["Our DFT code, r²SCAN+rVV10 single point with density of states (2 atoms, 9×9×9 k-mesh, 17×17×17 k-mesh for the density of states): 5 s on 4 vCPUs (AMD EPYC)."]}}